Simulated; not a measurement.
{"fragment": "H", "formula": "H", "covered_by": "O*, 12 in the cell, or 11.8 a nm²", "face": "Ru(0001)", "about": "Part of a network of reactions for the thermal atomic layer deposition of Ru on itself. The slab was cut from the crystal at rev-vdW-DF2's lattice (a = 2.711, c = 4.276 Å), and is 6.4 Å thick, with its lowest 50% of atoms held. In rev-vdW-DF2's tests of this slab with Cl, CO and an adatom, a finer k-mesh than the energies' moved an energy of adsorption by up to 0.01 eV (0.5%), a wider cell (where the site was the same) by 0.01 eV (0.6%), and more held layers by 0.07 eV (3.3%), where the percentages are of those energies' mean size.", "method": "Plane-wave PAW DFT in our DFT code. rev-vdW-DF2 made the structures and vibrations, from starts that learned potentials proposed, and r²SCAN+rVV10, optB88-vdW and RPBE are single points on those structures. optB88-vdW is close kin to rev-vdW-DF2, so their agreement shows little. RPBE has no dispersion, so it binds large fragments too weakly, to the slab and to each other. A star marks what is adsorbed. Energies are electronic, with no zero-point energy unless they say so. PET-MAD ran with D3 dispersion. The slab is Ru64, with its lowest 32 atoms held, in a cell of 1.02 nm² by 20 Å, with a dipole correction. Its k-mesh is 2×2 shifted for structures and 3×3 shifted for energies, which are extrapolated from a Gaussian smearing of 0.2 eV. Each energy had a search for lower electronic states. rev-vdW-DF2's also tested for a magnet, and the other methods have spin only where it found one. In a bond or a structure the slab's atoms are marked (s) and the layer's (l), and z is from the slab's highest atom under the layer alone. Atoms count as bonded within 1.22 times the sum of their covalent radii plus 0.1 Å, and hollows of different stacking aren't told apart. Wavenumbers are with the slab held still, so by the reduced mass the stretch of a bond to one of its atoms is too low, by up to about half where that atom is much the lighter. The layer is held still too, so the stretch of a heavy atom's bond to one of its light atoms can be several times too low. The layer's copies are spectators, and whatever the equation names is added to them. Every structure has that same count, which stay whole on the slab but are arranged anew, and its energy is taken against the layer alone, as its own search arranged it, which needn't be the lowest way. What is added can squeeze the spectators into the rest of a small cell, which can cost more than on a wide face at this coverage. Only a metal atom that is added, bare or in a complex, may bond to spectators, and not if one of its ligands is their like. Any other bond to one counts as another species, and so as another step. Whether such a layer would form, or last at a process's temperature, isn't tested here.", "the_layer_alone_in_rev-vdW-DF2": {"copies_by_their_bonds": {"O to 3 Ru": 12}}, "known_errors": ["Against 9 binding energies of H, O and small molecules on Ru, Rh and Ir, derived from measurements, the mean absolute error was 0.33 eV (29% of the mean size) in rev-vdW-DF2, 0.49 (43%) in r²SCAN+rVV10, 0.33 (29%) in optB88-vdW and 0.29 (25%) in RPBE. In rev-vdW-DF2, all of them were too strong. RPBE's error is mostly that of NH₃ and two alkanes, which it binds too weakly or not at all. In rev-vdW-DF2, 7 differences between them of over 0.2 eV (0.61 on average) were 25% off, and 100% had the right sign. So rev-vdW-DF2 missed our pass mark (0.2 eV and 25%, with differences under 50% off and 85% right in sign). Trends between faces are barely tested. No measured case had a halogen, a precursor or a large ligand, or was on Mo or a compound.", "That check is of clean faces. Among spectators only two values were checked, water's binding among O on Ru and CO's barrier to burning among O on Rh (with 0.44 of a layer, against the measured 0.5), and the mean absolute error was 0.18 eV (20% of the mean size) in rev-vdW-DF2, 0.33 (37%) in r²SCAN+rVV10, 0.18 (21%) in optB88-vdW and 0.27 (30%) in RPBE. These are too few for a pass.", "A lower arrangement may exist. A fragment that is no step's reactant has seldom had such a start.", "Of 161 random states and tops on covered faces, a search twice as long from another seed found one lower by over 0.1 eV for 29 (18%), by 1.12 eV at most, and only a higher one for 25. It found one for 1 of the 2 that had none.", "In 14 random cases with no spin in the narrower cells, VASP's r²SCAN+rVV10 gave the saddles' heights over their two ends within 0.008 eV of this program's on average (1.0% of their mean size), and 0.04 eV at worst."], "search": "The learned potential PET-MAD relaxed 56 starts, and then 32 changes to the lowest. Another learned potential relaxed the lowest again. DFT relaxed 3 of the proposed structures.", "reaction": "0.5 H2(g) → H*", "its_energy_eV": {"covered": {"rev-vdW-DF2": -0.14, "r²SCAN+rVV10": -0.25, "optB88-vdW": -0.07, "RPBE": 0.02, "range": "0.27 eV, 225% of their mean size (0.18 eV without RPBE)", "signs": "too near zero to tell"}, "clean": {"rev-vdW-DF2": -0.62, "r²SCAN+rVV10": -0.73, "optB88-vdW": -0.56, "RPBE": -0.47}}, "rise_from_the_clean_face_eV": {"rev-vdW-DF2": 0.48, "r²SCAN+rVV10": 0.48, "optB88-vdW": 0.49, "RPBE": 0.49, "range": "0.01 eV, 2% of their mean size (0.01 eV without RPBE)", "signs": "agree"}, "in_rev-vdW-DF2": {"bonded": "H to 3 Ru", "bonded_on_the_clean_face": "H to 3 Ru", "bonds_to_the_slab_Å": {"H1–Ru(s)": [1.86, 1.86, 1.87]}, "bader_charge_e": -0.14, "work_function_eV": {"the_layer_alone": 6.48, "with_it": 6.46}, "wavenumbers_cm-1": "766 780 1204", "to_the_nearest_spectators_Å": ["H1–O(l) 2.75", "H1–O(l) 2.75", "H1–O(l) 2.76"], "structure_Å": "H1 0.00 0.00 0.99; Ru(s) -1.36 -0.79 -0.01; Ru(s) 1.37 -0.79 -0.01; Ru(s) 0.01 1.58 -0.01; O(l) -1.36 2.38 1.21; O(l) -2.74 -0.01 1.21; O(l) 2.75 -0.01 1.21"}, "run_times": ["a search for a fragment's layers with the learned potential PET-MAD (82 atoms): 707 s on 16 vCPUs (AMD EPYC).", "anneals by molecular dynamics, and relaxations with a learned potential, and not DFT (76 atoms): 113 s on one shared H100.", "relaxations with a learned potential, and not DFT, 2 runs (76 to 77 atoms): 1 s each on one shared H100.", "rev-vdW-DF2 relaxation of a slab in our DFT code, 7 runs (76 to 77 atoms): 32 to 45 s each on 16 vCPUs (AMD EPYC).", "rev-vdW-DF2 single point on a slab in our DFT code, with a search for lower electronic states, 4 runs (76 to 77 atoms): 16 to 233 s each on 16 vCPUs (AMD EPYC).", "a search for a fragment's poses with the learned potential PET-MAD (65 atoms): 41 s on 16 vCPUs (AMD EPYC).", "a search for a fragment's poses among spectators with the learned potential PET-MAD (77 atoms): 59 s on 16 vCPUs (AMD EPYC).", "r²SCAN+rVV10 single point on a slab in our DFT code, with a search for lower electronic states, 2 runs (76 to 77 atoms): 94 to 107 s each on 16 vCPUs (AMD EPYC).", "optB88-vdW single point on a slab in our DFT code, with a search for lower electronic states, 2 runs (76 to 77 atoms): 34 to 39 s each on 16 vCPUs (AMD EPYC).", "RPBE single point on a slab in our DFT code, with a search for lower electronic states, 2 runs (76 to 77 atoms): 26 to 37 s each on 16 vCPUs (AMD EPYC).", "rev-vdW-DF2 force constants of an adsorbate by finite differences in our DFT code (77 atoms): 60 s on 16 vCPUs (AMD EPYC)."]}